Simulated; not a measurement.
{"formula": "Zr2AuC", "space_group": "Cmcm", "property": "Bader charges", "method": {"name": "r²SCAN, with Bader's analysis of the density", "program": "our DFT code", "known_error": "In our tests on over 100 crystals, our DFT code's and VASP's mean charges of an element differed by 0.01 e in the median, and by about 0.3 e at most, in perchlorates, where our DFT code's match a calculation with all the electrons."}, "notes": ["Sites are numbered by element in the order of the structure's list, and are given only where an element's atoms differ by 0.05 e or more.", "A Bader charge is not an oxidation state: in a salt it's usually smaller, and in an alloy it also counts how the atoms share the space.", "Our own script averages the atoms' charges, and gives any maximum of the density on a bond between two like atoms of a non-metal or metalloid to those atoms.", "Electrons between the atoms, as in an electride, count as an atom's unless the density has a maximum there.", "The values leave out spin–orbit coupling."], "values": {"mean_charges_e": {"Zr": 1.72, "Au": -1.26, "C": -2.18}, "charges_of_unlike_sites_e": {"Zr1": 1.77, "Zr2": 1.68}, "mean_basin_volumes_Å3": {"Zr": 13.7, "Au": 24.6, "C": 14.6}}, "structure": {"cell": {"a": 3.277, "b": 17.309, "c": 4.698}, "sites": [["Zr", "4c", 0, 0.1034, 0.25], ["Zr", "4c", 0, 0.2891, 0.25], ["Au", "4c", 0, 0.4555, 0.25], ["C", "4c", 0, 0.6962, 0.25]], "relaxed_in": "r²SCAN", "starting_structure": "a calculated one from the Open Quantum Materials Database"}, "ground_state": {"method": "r²SCAN", "program": "our DFT code", "energy_above_hull_meV_per_atom": 0, "magnetic_order": "none"}, "run_times": {"this_property": ["Our DFT code, r²SCAN single point with Bader charges (8 atoms, 630 k-points): 23 s on 4 vCPUs (AMD EPYC)."]}}